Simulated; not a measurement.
{"fragment": "chd", "formula": "C6H8", "abbreviations": {"chd": "1,3-cyclohexadiene, C6H8"}, "face": "Mo(110)", "about": "Part of a network of reactions for the thermal atomic layer deposition of Mo on itself. The slab was cut from the crystal at rev-vdW-DF2's lattice (a = 3.149 Å), and is 6.7 Å thick, with its lowest 50% of atoms held. In rev-vdW-DF2's tests of this slab with Cl, CO and an adatom, a finer k-mesh than the energies' moved an energy of adsorption by up to 0.03 eV (1.5%), a wider cell (where the site was the same) by 0.02 eV (0.8%), and more held layers by 0.02 eV (0.9%), where the percentages are of those energies' mean size. ", "method": "Plane-wave PAW DFT. rev-vdW-DF2 made the structures and vibrations, from starts that learned potentials proposed, and r²SCAN+rVV10, optB88-vdW and RPBE are single points on those structures. optB88-vdW is close kin to rev-vdW-DF2, so their agreement shows little, and RPBE has no dispersion, so it binds large fragments too weakly. A star marks what is adsorbed. Each fragment is alone in its cell on a clean face, where a film that grows is crowded and rough. Energies are electronic, with no zero-point energy unless they say so. The slab is Mo64, with its lowest 32 atoms held, in a cell of 1.12 nm² by 25 Å, with a dipole correction. Its k-mesh is 2×2 shifted for structures and 3×3 for energies, which are extrapolated from a Gaussian smearing of 0.2 eV. Each energy had a search for lower electronic states. rev-vdW-DF2's also tested for a magnet, and the other methods have spin only where it found one. Free molecules and solids were relaxed in rev-vdW-DF2 too, in cells and meshes of their own, and each method has one cutoff for them and the slab. Atoms count as bonded within 1.22 times the sum of their covalent radii plus 0.1 Å, and hollows of different stacking aren't told apart. Wavenumbers are with the slab held still, so by the reduced mass the stretch of a bond to one of its atoms is too low, by up to about half where that atom is much the lighter.", "search": "The learned potential PET-MAD relaxed 64 starts, which were made by docking it at random sites. It then tried 32 changes to the lowest. Another learned potential relaxed 96 more starts. DFT relaxed 5 of the proposed structures.", "known_errors": ["Against 9 binding energies of H, O and small molecules on Ru, Rh and Ir, derived from measurements, the mean absolute error was 0.33 eV (29% of the mean size) in rev-vdW-DF2, 0.49 (43%) in r²SCAN+rVV10, 0.33 (29%) in optB88-vdW and 0.29 (25%) in RPBE. In rev-vdW-DF2, all of them were too strong. RPBE's error is mostly that of NH₃ and two alkanes, which it binds too weakly or not at all. In rev-vdW-DF2, 7 differences between them of over 0.2 eV (0.61 on average) were 25% off, and 100% had the right sign. So rev-vdW-DF2 missed our pass mark (0.2 eV and 25%, with differences under 50% off and 85% right in sign). Trends between faces are barely tested. No measured case had a halogen, a precursor or a large ligand, or was on Mo or a compound.", "A random 75 early fragments were searched again, about three times as hard and from another seed. In rev-vdW-DF2 that found a state over 0.1 eV lower (3% of a mean formation energy) in 6 of them, by at most 0.8 eV. The larger ones among them had had about 50 to 65 starts on PET-MAD, where later ones have 112."], "first_starts_that_became_something_else_on_PET-MAD": {"cyclo[CCHCH2CH2CHCH]* + H*": 7, "cyclo[CCH2CH2CHCHCH]* + H*": 4, "cyclo[CCCH2CH2CHCH]* + 2 H*": 3, "cyclo[CH(CH)CH2CH2CHCH]*": 2, "others": 1}, "adsorption_energy_eV": {"reaction": "chd(g) → chd*", "rev-vdW-DF2": -2.67, "r²SCAN+rVV10": -3.04, "optB88-vdW": -2.45, "RPBE": -1.0, "range": "2.04 eV, 89% of their mean size (0.59 eV without RPBE)", "signs": "agree"}, "formation_energy_eV": {"reaction": "6 CH4(g) → chd* + 8 H2(g)", "rev-vdW-DF2": 3.88, "r²SCAN+rVV10": 4.35, "optB88-vdW": 4.06, "RPBE": 6.26, "range": "2.38 eV, 51% of their mean size (0.47 eV without RPBE)", "signs": "agree"}, "desorption": {"about": "Whole, by detailed balance with an ideal gas, assuming that every collision sticks with no barrier, on 15 sites a nm². It may react sooner. The adsorbate's atoms vibrate harmonically on a rigid slab, with imaginary modes and those under 50 cm⁻¹ raised to that, which understates the entropy of what is loosely bound.", "°C": [200, 300, 400], "rev-vdW-DF2_zero_point_change_on_adsorbing_eV": -0.1, "free_energy_of_adsorption_at_10_Pa_eV": {"rev-vdW-DF2": [-1.39, -1.1, -0.82], "r²SCAN+rVV10": [-1.76, -1.48, -1.19], "optB88-vdW": [-1.16, -0.88, -0.6], "RPBE": [0.28, 0.57, 0.85]}, "log10_rate_constant_per_s": {"rev-vdW-DF2": [-10.8, -5.8, -2.3], "r²SCAN+rVV10": [-14.8, -9.1, -5.1], "optB88-vdW": [-8.4, -3.8, -0.6], "RPBE": [7.0, 8.9, 10.2], "range": [21.8, 18.0, 15.3], "range_without_RPBE": [6.4, 5.3, 4.5]}}, "in_rev-vdW-DF2": {"bonded": "C to 2 Mo (×2); C to 1 Mo (×2); H to 1 Mo (×2); C to 3 Mo", "bonds_to_the_slab_Å": {"C1–Mo(s)": [2.21, 2.58], "C3–Mo(s)": [2.18], "C5–Mo(s)": [2.37, 2.64], "C10–Mo(s)": [2.69], "H11–Mo(s)": [2.11], "C13–Mo(s)": [2.46, 2.47, 2.54], "H14–Mo(s)": [2.13]}, "own_bonds_Å": {"C1–C3": 1.45, "C3–C5": 1.47, "C5–C7": 1.54, "C7–C10": 1.53, "C10–H11": 1.15, "C1–C13": 1.48, "C10–C13": 1.53}, "bader_charge_e": -1.02, "bader_charges_e": {"C1": -0.26, "C3": -0.22, "C5": -0.28, "C7": 0.05, "C10": 0.0, "C13": -0.33}, "work_function_eV": {"clean": 4.84, "with_it": 4.0}, "d_band_centre_of_the_bonded_atoms_when_clean_eV": -0.21, "largest_move_of_a_slab_atom_Å": 0.13, "wavenumbers_cm-1": "79 110 161 197 237 307 321 424 490 509 589 708 750 784 797 811 868 899 931 974 1000 1013 1060 1114 1147 1173 1201 1207 1268 1281 1314 1325 1423 1496 2429 2563 2781 2894 2899 2914 2930 2948", "poses_and_their_eV_above_it_on_the_structures_mesh": [["C to 2 Mo (×2); C to 1 Mo (×2); H to 1 Mo (×2); C to 3 Mo", 0.0], ["C to 1 Mo; C to 2 Mo (×2); C to 3 Mo; H to 1 Mo (×2)", 0.0], ["C to 2 Mo (×3); C to 1 Mo; H to 1 Mo", 0.11], ["C to 1 Mo (×3); C to 2 Mo (×2); H to 1 Mo", 0.19], ["C to 1 Mo (×3); C to 3 Mo; H to 1 Mo; C to 2 Mo", 0.19]], "structure_Å": "C1 0.00 0.00 1.99; H2 -1.08 0.12 2.25; C3 0.91 1.12 2.12; H4 0.55 2.10 2.46; C5 2.33 0.72 2.13; H6 3.00 1.57 2.33; C7 2.64 -0.48 3.04; H8 2.40 -0.20 4.08; H9 3.71 -0.72 3.01; C10 1.82 -1.72 2.66; H11 2.51 -2.44 2.11; H12 1.55 -2.33 3.55; C13 0.56 -1.36 1.87; H14 -0.26 -2.12 2.05; Mo(s) -1.64 0.30 0.02; Mo(s) 1.15 0.28 0.13; Mo(s) 3.87 0.23 0.05; Mo(s) 2.04 -2.34 0.06; Mo(s) -0.68 -2.34 -0.02"}, "run_times": ["a search for a fragment's poses with the learned potential PET-MAD (78 atoms): 209 s on 16 vCPUs (AMD EPYC).", "relaxations with a learned potential, and not DFT (78 atoms): 17 s on one shared H100.", "rev-vdW-DF2 relaxation of a slab, 6 runs (64 to 78 atoms): 29 to 112 s each on 16 vCPUs (AMD EPYC).", "rev-vdW-DF2 single point on a slab, with a search for lower electronic states, 3 runs (64 to 78 atoms): 20 to 331 s each on 16 vCPUs (AMD EPYC).", "r²SCAN+rVV10 single point on a slab, with a search for lower electronic states, 2 runs (64 to 78 atoms): 166 s each on 16 vCPUs (AMD EPYC).", "optB88-vdW single point on a slab, with a search for lower electronic states, 2 runs (64 to 78 atoms): 41 to 52 s each on 16 vCPUs (AMD EPYC).", "RPBE single point on a slab, with a search for lower electronic states, 2 runs (64 to 78 atoms): 45 to 46 s each on 16 vCPUs (AMD EPYC).", "rev-vdW-DF2 force constants of an adsorbate by finite differences in the DFT code, 3 runs (78 atoms): 308 to 442 s each on 16 vCPUs (AMD EPYC)."]}